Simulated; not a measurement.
{"formula": "Mn12Fe17", "space_group": "I-43m", "property": "magnetic ground state among collinear orders", "method": {"name": "r²SCAN", "program": "dft", "known_error": "On metals of V to Ni other than oxides and halides in our tests, it told rightly whether a magnet has a net moment or is an antiferromagnet in 82 of 96, made strong magnets' net moments 14% too large on average, and gave moments to 13 of 22 that have no magnetic order. Its competing phases and elements may have used any of our builds. Put on one zero, their energies agreed within 0.13 meV per atom in nine of ten, but about one magnetic run in fifty ended in another state."}, "notes": ["The moments are spins alone, and a site's is that within a sphere whose radius is about 0.4 of its atom's shortest bond.", "A label such as Fe1 counts that element's sites, in the structure's order.", "Moments that are too large can reverse the polarisation's sign, as they do in iron.", "r²SCAN puts the magnetic metals Cr, Fe and Co too low in energy beside many of their compounds, so one that has been made can seem unstable, most of all where that element is among its competing phases.", "In our tests r²SCAN made most magnetic metals' net moments too large, a few by over half. A weak moment can be several times too large, and even a large one may not be real.", "r²SCAN's large moments on Mn made several metals' volumes over 5% too large in our tests."], "caution": "Some of these results are doubtful; see the notes after them.", "structure": {"cell": {"a": 8.954}, "sites": [["Mn", "24g", 0.0904, 0.0904, 0.2796], ["Fe", "2a", 0, 0, 0], ["Fe", "8c", 0.3154, 0.3154, 0.3154], ["Fe", "24g", 0.1392, 0.1392, 0.5396]], "relaxed_in": "r²SCAN", "starting_structure": "a calculated one from the Alexandria database"}, "values": {"magnetic_order": "ferrimagnetic", "kind_of_order_is_decided_in_this_method": true, "net_moment_μB_per_formula_unit": 45.8, "magnetisation_T": 1.49, "site_moments_μB": {"Mn": {"from": -3.05, "to": 2.85}, "Fe1": 2.98, "Fe2": [2.96, 2.88, 2.83], "Fe3": {"from": 2.7, "to": 2.95}}, "spin_polarisation_at_fermi_level_percent": -37, "list_of_orders": [{"order": "the ground state's order (spins opposed in all of the Mn–Mn pairs at 2.27 Å, 2/3 at 2.39 Å, half of the Fe3–Mn pairs at 2.39 Å and none of the Fe2–Fe3 pairs at 2.53 Å)", "energy_meV_per_magnetic_atom": -153}, {"order": "spins opposed in all of the Mn–Mn pairs at 2.27 Å, half at 2.39 Å, half of the Fe3–Mn pairs at 2.39 Å and none of the Fe2–Fe3 pairs at 2.53 Å", "energy_meV_per_magnetic_atom": -136}, {"order": "spins opposed in 2/3 of the Mn–Mn pairs at 2.27 Å, 2/3 at 2.39 Å, half of the Fe3–Mn pairs at 2.39 Å and none of the Fe2–Fe3 pairs at 2.53 Å", "energy_meV_per_magnetic_atom": -128}, {"order": "parallel spins", "energy_meV_per_magnetic_atom": 0}]}, "ground_state": {"method": "r²SCAN", "program": "dft", "energy_above_hull_meV_per_atom": 180}, "notes_on_the_results": {"notes": ["By their coarse meshes of k-points, the list's energies can be several meV off.", "The polarisation is averaged over about 0.1 eV, and is negative since it favours the minority spin.", "Spins are opposed in all of the Mn–Mn pairs at 2.29 Å and in 2/3 at 2.40 Å.", "This is the lowest state found from 100 collinear starts. The list's distances and energies, per Mn or Fe atom, are from rougher runs with fewer k-points, on one structure close to the final one. With the two compared states relaxed and with the full k-points, this state lies 98 meV per Mn or Fe atom below the state whose large Fe spins are parallel. The list leaves out further states, from −124 up.", "By our own fit to the orders' energies, the couplings compete. So a non-collinear order, which this search leaves out, is likely to be lower.", "In its magnetic order, a distortion strains the crystal by up to 0.5% and shifts atoms by up to 0.10 Å, which is averaged out in the structure that is given."]}}